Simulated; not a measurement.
{"formula": "ZnSnSbP", "space_group": "Cc", "property": "quasiparticle band gap", "method": {"name": "G₀W₀ from r²SCAN, without phonons or spin–orbit coupling, but for the values that name the coupling", "program": "dft", "known_error": "In our tests on 16 semiconductors with heavy atoms, none an oxide, G₀W₀ from r²SCAN missed the measured band gap by 0.2 eV on average without spin–orbit coupling, and by 0.13 with it."}, "notes": ["For the gap with spin–orbit coupling, each band edge is moved as the coupling moves it in r²SCAN.", "The DFT code gives the quasiparticle levels, and our own scripts extrapolate them in plane waves and k-points and interpolate them onto a denser mesh of k-points."], "structure": {"cell": {"a": 8.429, "b": 8.431, "c": 7.268, "beta": 125.34}, "sites": [["Zn", "4a", 0, 0.1494, 0], ["Sn", "4a", 0.0378, 0.3886, 0.5008], ["Sb", "4a", 0.1316, 0.1097, 0.7513], ["P", "4a", 0.1564, 0.3652, 0.2499]], "relaxed_in": "r²SCAN+rVV10", "starting_structure": "a calculated one from the Open Quantum Materials Database"}, "values": {"band_gap_eV": 0.89, "gap_type": "direct", "valence_top_at": "Γ", "conduction_bottom_at": "Γ", "least_direct_gap_eV": 0.89, "numerical_error_eV": 0.06, "quasiparticle_weight_at_valence_top": 0.76, "quasiparticle_weight_at_conduction_bottom": 0.77, "gap_between_the_same_states_in_r²SCAN_eV": 0.6, "gap_between_the_same_states_with_bare_exchange_eV": 5.2, "band_gap_with_spin_orbit_eV": 0.83, "least_direct_gap_with_spin_orbit_eV": 0.83}, "ground_state": {"method": "r²SCAN+rVV10", "program": "dft", "energy_above_hull_meV_per_atom": 24, "band_gap_eV": 0.59, "band_gap_with_spin_orbit_eV": 0.53, "magnetic_order": "none"}, "notes_on_the_results": {"notes": ["G₀W₀ starts from r²SCAN without rVV10, whose gap on this structure is 0.60 eV.", "On 72 k-points, with the screening and the empty bands cut off at 100 eV, G₀W₀'s gap is an unconverged 0.96 eV. Extrapolating the mesh, from 32 and 72 points, changes that by +0.04 eV. Extrapolating the basis, by runs with harder PAW files and cutoffs of up to 260 eV on a coarser mesh, and by a remainder that is fitted to higher cutoffs in small cells, changes it by −0.11 eV. The numerical error is about ±0.06 eV, mostly from the basis."]}, "run_times": {"this_property": ["G₀W₀@r²SCAN quasiparticle energies with their ground state, 3 runs (8 atoms): from 22 s (32 k-points, 524 bands, 100 eV screening cutoff) to 48 s (72 k-points, 524 bands, 100 eV screening cutoff) on 16 vCPUs (AMD EPYC), summing to 1.9 min.", "G₀W₀@r²SCAN quasiparticle energies with their ground state, 3 runs (8 atoms, 4 k-points): from 10 s (524 bands, 100 eV screening cutoff) to 26 s (1,082 bands, 165 eV screening cutoff) on 4 vCPUs (AMD EPYC), summing to 50 s.", "r²SCAN+rVV10 single point with band energies, 2 runs (8 atoms, 120 k-points): 11 s (bands at 2 k-points) and 12 s (bands at 30 k-points) on 4 vCPUs.", "r²SCAN single point, 2 runs (8 atoms): 9 s (48 k-points) and 14 s (200 k-points) on 4 vCPUs (Intel Xeon).", "r²SCAN single point with band energies, 2 runs (8 atoms, 120 k-points): 8 s (bands at 2 k-points) and 23 s (bands at 172 k-points) on 4 vCPUs.", "r²SCAN single point with band energies (8 atoms, 120 k-points, bands at 15 k-points): 3 s on one H100 GPU.", "r²SCAN+SOC single point with band energies (8 atoms, 75 k-points, with a search for the band edges over many further k-points): 4 s on one H100 GPU.", "Together these used 38 vCPU-minutes and 6 s of an H100."]}}